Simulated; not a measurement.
{"property": "capture of carriers at a defect's level", "host": "monoclinic HfO₂", "formula": "HfO2", "space_group": "P2_1/c", "defect": "Mg on a site of Hf next to Sn on a site of Hf", "symbol": "Mg_Hf–Sn_Hf", "level": "(+2/+1)", "series": ["Capture at the levels of Mg_Hf–Sn_Hf in monoclinic HfO₂", "Capture at the (+2/+1) level of Mg_Hf in monoclinic HfO₂, alone and with a neighbouring defect", "Capture at the (+2/+1) level of Sn_Hf in monoclinic HfO₂, alone and with a neighbouring defect"], "method": "Every value is calculated by DFT, and not measured, in our plane-wave PAW DFT code. Each is under its method's name: the screened hybrid HSE06; DD-r²SCAN, which is r²SCAN with a share of 1/ε∞ = 0.22 of unscreened exact exchange; the middle-range hybrid HISS; or plain r²SCAN, whose gap is too narrow. The cell has 144 sites, on r²SCAN's lattice, with one mean-value k-point and smooth cutoffs centred on 510 eV (HSE06 and HISS) and 540 eV (DD-r²SCAN and r²SCAN). Each charge's start came from a search of many sites, shapes and spins in r²SCAN and HSE06, on an earlier build. HSE06 relaxed those starts. To find two states that a downhill path joins, one charge's structure is then given the other charge and relaxed. Each method relaxed both states at those spins, and followed each along the line through the minima, with closed shells kept unpolarised. Lower electronic states were searched for at both minima's structures, and not at the other points. The points take a looser SCF tolerance than the default, which moved a test's energy by under 0.2 meV. Where the carrier leaves its orbital on the defect, the difference of the two curves is extended as a straight line. Levels have Kumagai and Oba's correction (Phys. Rev. B 89, 195205), and count from that method's own band edges. The ions beyond the cell are added, as a second vibration that a point charge displaces, to the relaxation energies, Huang–Rhys factors, light, barriers and cross-sections. Cross-sections follow Alkauskas, Yan and Van de Walle (Phys. Rev. B 90, 075202), on each method's anharmonic curves. All take HSE06's electron–phonon coupling with the bands within 26 meV of the edge, uncorrected for the cell's charge, and a point charge's Sommerfeld factor at HSE06's harmonic mean mass. That analysis is by our own code. There is no spin–orbit coupling, dispersion term, vibrational entropy or narrowing of the gap by vibrations.", "lab_check": {"result": "This kind missed most of the marks that were set before it was compared with measurements. Only its levels passed. The figures are HSE06's, mostly for Si, Ge and GaN, and no gate oxide or silicon nitride was checked.", "levels": "Passed in HSE06 and DD-r²SCAN, and missed in the other two. 55 of 57 were found, and missed by 0.13 eV on average (10% of the gap), and by up to 0.67. DD-r²SCAN's missed by 0.13, HISS's by 0.18 and r²SCAN's by 0.28. Differences within a host missed by 0.14 eV, which is 90% of their mean size, though those over 0.2 eV had the right sign in 93% of pairs. The only three in oxides (Ga₂O₃ and ZnO) were all about 0.4 eV too shallow (34 to 71% of their depth). HSE06's gaps of GaN and AlN are 8% too narrow, and the other hybrids' 5 to 16% too wide. Oxides' gaps may be further off.", "relaxation_energies": "Missed. 20 were too large by 0.17 eV on average (53% of the measured mean), as an offset and not a factor, and the other hybrids' were larger still. In GaN about 0.07 eV of that comes from how the measured ones are defined. Changes within a host were good to 28%, and those over 0.1 eV had the right sign in 96% of pairs. Ten phonon energies were 37% too low, largely as they leave out the ions beyond the cell.", "light": "Missed. All 16 energies were too low, by 0.45 eV on average (17%; DD-r²SCAN's missed by 12% and HISS's by 11%) and by up to 1.3 in ZnO, though changes over 0.2 eV within a host all had the right sign. Ten widths in GaN were within 11% on average, but their order was unreliable.", "cross_sections": "Missed badly. 30 of 44 got a value. The 16 that release under three times their relaxation energy were off by a median factor of 10, and by up to 10⁵. The other 14 were off by a median factor of about 6,000, and by up to 10¹⁰ or more, nearly all too low, as were all 7 at attractive centres.", "barriers": "Missed. The cross-sections' own had a value for only 11, which missed by 0.02 eV on average, or as much as their size. Of the 16 classical barriers on the curves, 8 were under 0.1 eV, and the rest were 0.12 to 2.3 eV. So a high barrier or a small cross-section here doesn't show that the real capture is slow."}, "known_error": "A random sample, of 69 levels of 25 defects, was repeated in HSE06 in a cell about twice as large, at one k-point. In gaps over 2 eV the levels moved by 0.3% of the gap on average, the relaxation energies by 1.5% of their mean and the barriers by 5% of theirs. In narrower gaps those were 1.3%, 7% and 27%, the last mostly in a few cases. Cross-sections typically moved under twofold, but at worst by over 10⁵ (in Ge). By the later, fuller set of those repeats, about one in nine distances between the minima, and one in seven Huang–Rhys factors, moved by 10% or more. Searching 26 crossings in all coordinates changed their barriers by about 20% of their mean, and lowered 5 by over 0.1 eV. In a small cell, VASP's HSE06 repeated 172 sums of the two relaxation energies to 0.3% of their mean in the wider gaps, and to 0.5% in the narrower. In one more it ended in another electronic state, and was 55% higher. A barrier that rests on an extended curve is rough. Searching 61 defects again, with three times the random moves, found a lower state at 7 of their 183 stable charges (4%).", "definitions": "Q is the mass-weighted distance along the straight line from the higher charge's minimum (x = 0) to the lower's (x = 1). A charge's relaxation energy is its energy at the other's structure above its own minimum. Its phonon energy is from the cell's curvature along Q about that minimum, and its Huang–Rhys factor counts the phonons in its relaxation. A barrier on the curves is the least classical energy at which the two states meet, with the carrier at its band's edge. Tunnelling or a crossing off the line can make a real activation energy far lower, and a repulsive centre's field adds to it. Marcus's is (released − λ)²/4λ, for the mean relaxation energy λ, where the two are within twofold. A capture is inverted if it releases more than the final charge's relaxation energy. Light's energies are vertical ones, between the level and that band's edge. They're given where they lie in the gap and both charges keep the carrier on the defect, and don't show that it glows. A width is at half height, for a Gaussian. It takes one vibration along the line for all those in the cell, and so is narrower than they would give wherever soft and stiff ones both take part. A cross-section is for direct capture by many phonons alone, into one final structure, and is the coefficient over √(3kT/m), with the density-of-states mass. It leaves out capture through excited or hydrogen-like states, other vibrations, Auger capture and light, so a real one can be far larger. The carrier is taken to be in its band, though many oxides trap holes by themselves. A host's atom between the sites, with an empty site beside it, has sometimes just swung aside by about 1 Å, with its bonds whole. A small v is a vacancy.", "notes_with_values_in_HSE06_unless_they_name_another_method": ["In this host HSE06 traps a hole with no defect, about 0.11 eV from its band's edge. So a defect binds one only by as much as its level is deeper than that.", "Some of these results are doubtful; see the notes after them."], "band_gap_eV": {"HSE06": 5.72, "DD-r²SCAN": 6.58, "HISS": 6.58, "r²SCAN": 4.59}, "level_above_valence_band_eV": {"HSE06": 0.17, "DD-r²SCAN": 0.65, "HISS": 0.68}, "distance_between_the_minima_u½Å": {"HSE06": 3.23, "DD-r²SCAN": 3.43, "HISS": 3.59}, "longest_move_of_an_atom_Å": {"HSE06": 0.15, "DD-r²SCAN": 0.16, "HISS": 0.16}, "part_of_each_relaxation_energy_from_ions_beyond_the_cell_eV": 0.28, "states": [{"charge": 2, "net_spin_μB": 2, "structure_in_HSE06": "One Mg lies on a 7-fold site of Hf, with 7 O at 2.05 to 2.42 Å. One Sn lies on a 7-fold site of Hf, with 6 O at 2.00 to 2.26 Å. Those two atoms are 3.63 Å apart. Of the host's other atoms, these have drawn together: O–O from 2.79 to 1.44 Å.", "relaxation_is_a_rough_one_from_an_extended_curve_in": "HSE06, DD-r²SCAN and HISS", "relaxation_energy_eV": {"HSE06": 0.96, "DD-r²SCAN": 1.19, "HISS": 1.31}, "phonon_energy_meV": {"HSE06": 25, "DD-r²SCAN": 26, "HISS": 27}, "Huang_Rhys_factor": {"HSE06": 31.0, "DD-r²SCAN": 39.0, "HISS": 42.0}}, {"charge": 1, "net_spin_μB": 1, "structure_in_HSE06": "One Mg lies on a 7-fold site of Hf, with 7 O at 2.02 to 2.39 Å. One Sn lies on a 7-fold site of Hf, with 6 O at 2.01 to 2.22 Å. Those two atoms are 3.61 Å apart. Of the host's other atoms, these have drawn together: O–O from 2.79 to 1.44 Å.", "relaxation_energy_eV": {"HSE06": 1.24, "DD-r²SCAN": 1.36, "HISS": 1.47}, "phonon_energy_meV": {"HSE06": 29, "DD-r²SCAN": 29, "HISS": 29}, "Huang_Rhys_factor": {"HSE06": 37.0, "DD-r²SCAN": 41.0, "HISS": 45.0}}], "electron_capture": {"reaction": "Mg_Hf–Sn_Hf(+2) + e⁻ → Mg_Hf–Sn_Hf(+1)", "centre": "attractive", "energy_released_eV": {"HSE06": 5.55, "DD-r²SCAN": 5.93, "HISS": 5.9}, "barrier_rests_on_an_extended_curve_in": "HSE06, DD-r²SCAN and HISS", "barrier_on_the_curves_eV": {"HSE06": "over 2.5", "DD-r²SCAN": "over 2.5", "HISS": "over 2.5"}, "Marcus's_barrier_eV": {"HSE06": "over 2.5", "DD-r²SCAN": "over 2.5", "HISS": "over 2.5"}, "emitted_light_eV": {"HSE06": 4.3, "DD-r²SCAN": 4.57, "HISS": 4.43}, "its_width_at_0_K_eV": {"HSE06": 0.54, "DD-r²SCAN": 0.54, "HISS": 0.55}, "doubts_on_the_cross_section": "In HSE06 the capture releases over three times its relaxation energy, where one vibration gives far too little, and other routes usually take over. An attractive centre often captures much faster through its hydrogen-like states.", "direct_multiphonon_cross_section_at_300_K_cm²": {"HSE06": "under 1e-24", "DD-r²SCAN": "under 1e-24", "HISS": "under 1e-24"}, "in_HSE06": {"coupling_eV_per_u½Å": 0.01, "coupling_taken_at": "Mg_Hf–Sn_Hf(+2)", "Sommerfeld_factor_at_300_K": 21.0}}, "hole_capture": {"reaction": "Mg_Hf–Sn_Hf(+1) + h⁺ → Mg_Hf–Sn_Hf(+2)", "centre": "repulsive", "energy_released_eV": {"HSE06": 0.17, "DD-r²SCAN": 0.65, "HISS": 0.68}, "barrier_rests_on_an_extended_curve_in": "HSE06, DD-r²SCAN and HISS", "barrier_on_the_curves_eV": {"HSE06": 0.18, "DD-r²SCAN": 0.07, "HISS": 0.09}, "Marcus's_barrier_eV": {"HSE06": 0.2, "DD-r²SCAN": 0.08, "HISS": 0.09}, "absorbed_light_that_frees_the_carrier_eV": {"HSE06": 1.42, "DD-r²SCAN": 2.01, "HISS": 2.15}, "direct_multiphonon_cross_section_at_300_K_cm²": {"HSE06": 2.3e-19, "DD-r²SCAN": 1.9e-17, "HISS": 9.4e-18}, "its_range_among_the_hybrids_in_decades": 1.9, "in_HSE06": {"coupling_eV_per_u½Å": 0.063, "coupling_taken_at": "Mg_Hf–Sn_Hf(+2)", "Sommerfeld_factor_at_300_K": 0.0014, "coefficient_at_300_K_cm³_per_s": 1.5e-12, "cross_section_cm²": {"150 K": 7.8e-22, "450 K": 2.9e-18}, "its_activation_energy_near_300_K_eV": 0.18}}, "agreement_between_methods": {"the_level_lies": {"in the gap's lower half": "HSE06, DD-r²SCAN and HISS"}, "the_lower_barrier_on_the_curves_is": {"the hole's": "HSE06, DD-r²SCAN and HISS"}, "the_electron's_capture_is": {"inverted": "HSE06, DD-r²SCAN and HISS"}, "the_hole's_capture_is": {"not inverted": "HSE06, DD-r²SCAN and HISS"}, "range_of_λ_among_the_hybrids_as_percent_of_its_mean": 23}, "atoms_in_HSE06": {"orbital_that_takes_the_carrier": "By Löwdin's projections at x = 0.5 and one k-point, which can make like atoms differ, it has 52% on O14 (mostly p), 7% on O17 (mostly p), 7% on O13 (mostly p) and 6% on O15 (mostly p), and 16% on the half of the atoms that is furthest from the defect.", "bonds_and_near_distances_that_change_most_Å_from_+2_to_+1": ["Hf2–O14 2.198 → 2.053", "Hf1–O14 2.269 → 2.147", "Hf2–O11 2.136 → 2.259", "Hf3–O14 2.136 → 2.032", "O16–Hf3 2.165 → 2.251", "Hf3–O18 2.084 → 2.165"], "columns": "atom | place at x = 0, in Å from the defect's middle | move to x = 1, in Å | moments at x = 0 and 1, in μB | Bader charges likewise", "nearest_atoms": ["Mg1 | -0.32 -1.20 1.32 | 0.01 0.01 0.01 | 0.01 0.01 | 1.77 1.77", "Sn1 | 0.32 1.20 -1.32 | -0.03 -0.03 0.00 | 0.00 0.00 | 2.59 2.58", "O1 | 2.01 2.12 -0.78 | -0.02 -0.02 -0.01 | 0.00 0.00 | -1.34 -1.34", "O2 | -0.32 2.57 -2.66 | 0.00 0.01 0.01 | 0.00 0.00 | -1.37 -1.38", "O3 | 1.49 -0.35 -1.91 | 0.00 -0.02 0.01 | 0.00 0.00 | -1.34 -1.35", "O4 | -1.04 0.09 -0.29 | -0.04 -0.02 0.01 | 0.00 0.00 | -1.40 -1.40", "O5 | 1.12 0.24 1.51 | -0.01 0.01 0.00 | 0.12 0.11 | -0.70 -0.71", "O6 | -0.89 -2.56 -0.11 | 0.08 0.01 0.04 | 0.02 0.00 | -1.43 -1.44", "O7 | 1.50 -2.15 1.72 | 0.01 -0.01 0.00 | 0.72 0.73 | -0.91 -0.91", "O8 | -1.23 -2.64 2.59 | 0.01 0.02 0.01 | 0.01 0.01 | -1.43 -1.43", "O9 | -1.62 0.08 2.41 | -0.01 0.01 0.01 | 0.00 0.00 | -1.45 -1.45", "O10 | -0.70 2.69 -0.04 | -0.01 -0.01 0.00 | 0.00 0.00 | -1.39 -1.39", "O11 | -0.80 0.07 -2.92 | 0.00 0.01 0.01 | 0.00 0.00 | -1.39 -1.39", "O12 | 1.00 0.04 2.93 | -0.01 -0.02 0.00 | 0.02 0.01 | -0.76 -0.76", "Hf1 | -2.30 -3.68 1.00 | -0.01 0.05 -0.06 | 0.00 0.00 | 2.77 2.77", "O13 | -3.50 -2.15 1.62 | -0.01 0.00 0.07 | 0.05 0.00 | -1.33 -1.36", "Hf2 | -1.77 -1.39 -1.69 | -0.08 -0.09 0.04 | 0.00 0.00 | 2.78 2.78", "O14 | -3.18 -2.89 -0.94 | 0.08 -0.05 0.01 | 0.74 0.00 | -0.86 -1.35", "O15 | -3.56 -0.42 -1.91 | -0.01 0.04 -0.04 | 0.04 0.00 | -1.34 -1.36", "O16 | -5.92 -5.11 -2.87 | 0.02 0.02 0.00 | 0.00 0.00 | -1.40 -1.41", "O17 | -3.55 -5.44 -1.98 | -0.03 -0.09 0.01 | 0.05 0.00 | -1.33 -1.36", "Hf3 | -4.90 -4.12 -1.24 | 0.13 0.06 0.01 | 0.00 0.00 | 2.76 2.77", "O18 | -6.38 -5.21 -0.25 | 0.03 0.03 0.00 | 0.00 0.00 | -1.40 -1.41"]}, "curves_in_HSE06": {"columns": "x | Q in u½Å | the cell's energy in eV above its own minimum, of Mg_Hf–Sn_Hf(+2) | of Mg_Hf–Sn_Hf(+1). Brackets mark a point that the curve leaves out, as one charge's electrons are changing their state there or before it, and a dash one that wasn't obtained.", "points": ["-1.76 | -5.67 | 2.603 | –", "-1.30 | -4.19 | 1.404 | –", "-0.86 | -2.78 | 0.608 | –", "-0.45 | -1.45 | 0.162 | (1.689)", "0.00 | 0.00 | 0.000 | 0.958", "0.25 | 0.81 | 0.045 | 0.547", "0.50 | 1.61 | 0.162 | 0.247", "0.75 | 2.42 | (0.285) | 0.063", "1.00 | 3.23 | (0.329) | 0.000", "1.38 | 4.44 | (0.491) | 0.147", "1.75 | 5.66 | (0.942) | 0.611", "2.13 | 6.87 | (1.723) | 1.412", "2.51 | 8.11 | (2.900) | 2.614"]}, "repeats": {"HSE06_in_96_sites_at_one_k_point": {"note": "An atom ended 0.3 Å from its start. A relaxation energy is a rough one, from an extended curve.", "level_above_valence_band_eV": 0.17, "distance_u½Å": 3.35, "relaxation_energies_eV": [1.14, 1.27], "barriers_eV": {"electron": "over 2.5"}}, "HSE06_in_288_sites_at_one_k_point": {"note": "A relaxation energy is a rough one, from an extended curve.", "level_above_valence_band_eV": 0.16, "distance_u½Å": 3.29, "relaxation_energies_eV": [0.92, 1.24], "barriers_eV": {"electron": "over 2.5"}, "cross_sections_at_300_K_cm²": {"electron": "under 1e-24", "hole": 2.5e-19}}}, "host_crystal": {"primitive_cell_Å": ["5.1136 0.0000 -0.0068", "0.0000 5.1816 0.0000", "-0.8647 0.0000 5.2237"], "supercell_matrix": [[-1, 2, -1], [1, 2, 1], [2, -1, -1]], "nearest_image_Å": 12.4, "means_over_directions_in_r²SCAN": {"optical_permittivity": 4.55, "static_permittivity": 17.6, "mean_longitudinal_optical_phonon_meV": 83}, "masses_of_one_band_and_valley_in_HSE06": {"electron": {"density_of_states": 1.6, "harmonic_mean": 1.3}, "hole": {"density_of_states": 3.1, "harmonic_mean": 2.7}}}, "notes_on_the_results": {"notes_with_values_in_HSE06_unless_they_name_another_method": ["The search for starts, in HSE06 or r²SCAN, met a state well under its own lowest Mg_Hf–Sn_Hf(+2), at this charge or another, in which the host had rearranged further or another defect had formed. That state wasn't taken as a start.", "The search for starts, in HSE06 or r²SCAN, met a state well under its own lowest Mg_Hf–Sn_Hf(+1), at this charge or another, in which the host had rearranged further or another defect had formed. That state wasn't taken as a start.", "In r²SCAN a carrier spread over the cell on relaxing, so there are no values.", "With no defect, this host traps two holes in HSE06 as an O–O bond, and this level is little deeper than that, if at all. "]}, "run_times": ["HSE06 relaxation and search for lower electronic states in our DFT code, 3 runs (144 atoms): 43 to 50 s each on one H100.", "HSE06 in our DFT code: both charges' relaxations, the points of both curves, and the searches for lower electronic states, 3 runs (96 to 288 atoms): 225 to 1,269 s each on one H100.", "HSE06 relaxation of the perfect supercell, and band edges in the primitive cell, in our DFT code, 3 runs (96 to 288 atoms): 12 to 42 s each on one H200.", "HSE06 electron–phonon couplings with the band edges in our DFT code, 2 runs (144 to 288 atoms): 138 to 604 s each on one H100.", "DD-r²SCAN in our DFT code: both charges' relaxations, the points of both curves, and the searches for lower electronic states (144 atoms): 433 s on one H100.", "DD-r²SCAN relaxation of the perfect supercell, and band edges in the primitive cell, in our DFT code (144 atoms): 17 s on one H200.", "HISS in our DFT code: both charges' relaxations, the points of both curves, and the searches for lower electronic states (144 atoms): 411 s on one H100.", "HISS relaxation of the perfect supercell, and band edges in the primitive cell, in our DFT code (144 atoms): 49 s on one H200.", "r²SCAN in our DFT code: both charges' relaxations, the points of both curves, and the searches for lower electronic states (144 atoms): 1,869 s on 32 vCPUs (Intel Xeon 6975P-C).", "r²SCAN relaxation of the perfect supercell, and band edges in the primitive cell, in our DFT code (144 atoms): 20 s on 32 vCPUs (AMD EPYC).", "HSE06 search for the two states' crossing in all coordinates, in our DFT code (144 atoms): 1,232 s on one H100."]}